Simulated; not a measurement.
{"series": "AlN with 12 B on cation sites, in a cell of 48 formula units, stress-free", "what_changes": "the dopants' arrangement", "about": "These values are gathered from the members' own records, and the series may have further members that aren't given here. A pair of members is compared in the methods that have both. The methods disagree on it if two put it in opposite orders, each by more than any stated margin, and it's otherwise too close to tell if one is within that margin. Signs are counted likewise. A percentage is null where the mean size is within the margin. Agreement between methods doesn't show that they're right.", "quantities": [{"quantity": "the rock salt phase's energy over the wurtzite phase's, in meV per formula unit", "methods_and_checks": ["DFT, from structures that the learned potential PET-MAD proposed. Each semilocal functional has its own relaxations, and any other method is a single point on those of r²SCAN+rVV10. Rock salt's cations are always quasi-random. The nearest checks against measurements follow, for r²SCAN+rVV10. The dopant's share past which rock salt is lower than wurtzite, against where it first appears in films: 33% off on 4 values (mark 25%). This missed our marks. It's 49% against 35 to 40% in AlScN, 37% against 58% in ZnMgO, and 19% against 30% in AlCrN."], "members": [{"member": "in quasi-random arrangement 1", "note": "No value, as the rock salt phase distorted past our own limit of 0.40 Å rms."}, {"member": "in quasi-random arrangement 2", "r²SCAN+rVV10": 426.3, "r²SCAN": 443.0, "PBEsol": 378.6, "LDA": 385.6, "HSE06": 426.8}, {"member": "in quasi-random arrangement 3", "r²SCAN+rVV10": 454.8, "r²SCAN": 475.3, "PBEsol": 398.4, "LDA": 403.5, "HSE06": 455.0}, {"member": "in quasi-random arrangement 4", "note": "No value, as the rock salt phase distorted past our own limit of 0.40 Å rms."}, {"member": "filling adjacent basal planes in turn", "note": "No value, as the rock salt phase distorted past our own limit of 0.40 Å rms."}, {"member": "confined to every second basal plane", "note": "No value, as the rock salt phase distorted past our own limit of 0.40 Å rms."}, {"member": "filling whole columns along c", "note": "No value, as the rock salt phase distorted past our own limit of 0.40 Å rms."}], "agreement": {"margin": 2.0, "all methods": {"on_each_member's_sign": {"agree": 2, "disagree": 0}, "on_each_pair's_order": {"agree": 1, "disagree": 0}}, "r²SCAN against r²SCAN+rVV10": {"on_each_member's_sign": {"agree": 2, "disagree": 0}, "on_each_pair's_order": {"agree": 1, "disagree": 0}, "mean_difference": 18.6, "mean_absolute_difference_as_percent_of_the_mean_size": 4.2, "mean_absolute_difference_in_changes_between_members_as_percent_of_their_mean_size": 13.3}, "PBEsol against r²SCAN+rVV10": {"on_each_member's_sign": {"agree": 2, "disagree": 0}, "on_each_pair's_order": {"agree": 1, "disagree": 0}, "mean_difference": -52.1, "mean_absolute_difference_as_percent_of_the_mean_size": 11.8, "mean_absolute_difference_in_changes_between_members_as_percent_of_their_mean_size": 30.5}, "LDA against r²SCAN+rVV10": {"on_each_member's_sign": {"agree": 2, "disagree": 0}, "on_each_pair's_order": {"agree": 1, "disagree": 0}, "mean_difference": -46.0, "mean_absolute_difference_as_percent_of_the_mean_size": 10.4, "mean_absolute_difference_in_changes_between_members_as_percent_of_their_mean_size": 37.2}, "HSE06 against r²SCAN+rVV10": {"on_each_member's_sign": {"agree": 2, "disagree": 0}, "on_each_pair's_order": {"agree": 1, "disagree": 0}, "mean_difference": 0.35, "mean_absolute_difference_as_percent_of_the_mean_size": 0.1, "mean_absolute_difference_in_changes_between_members_as_percent_of_their_mean_size": 1.1}}}, {"quantity": "the wurtzite phase's gap, in eV", "methods_and_checks": ["DFT, from structures that the learned potential PET-MAD proposed. Each semilocal functional has its own relaxations, and any other method is a single point on those of r²SCAN+rVV10. The gap counts a defect's level. The nearest checks against measurements follow. The HSE06 gap, against AlScN, AlBN, AlYN and ZnMgO films: 12% off on 13 values (mark 10%); the changes are 39% off; 7 of 8 go the right way. This missed our marks."], "members": [{"member": "in quasi-random arrangement 1", "r²SCAN+rVV10": 4.44, "r²SCAN": 4.45, "PBEsol": 3.78, "LDA": 3.82, "HSE06": 5.19}, {"member": "in quasi-random arrangement 2", "r²SCAN+rVV10": 5.2, "r²SCAN": 5.22, "PBEsol": 4.45, "LDA": 4.61, "HSE06": 5.98}, {"member": "in quasi-random arrangement 3", "r²SCAN+rVV10": 4.1, "r²SCAN": 4.12, "PBEsol": 3.47, "LDA": 3.52, "HSE06": 4.86}, {"member": "in quasi-random arrangement 4", "r²SCAN+rVV10": 4.6, "r²SCAN": 4.57, "PBEsol": 3.99, "LDA": 4.07, "HSE06": 5.34}, {"member": "filling adjacent basal planes in turn", "r²SCAN+rVV10": 3.91, "r²SCAN": 3.92, "PBEsol": 3.27, "LDA": 3.26, "HSE06": 4.74}, {"member": "confined to every second basal plane", "r²SCAN+rVV10": 3.96, "r²SCAN": 3.96, "PBEsol": 3.31, "LDA": 3.32, "HSE06": 4.74}, {"member": "filling whole columns along c", "r²SCAN+rVV10": 5.1, "r²SCAN": 5.11, "PBEsol": 4.34, "LDA": 4.56, "HSE06": 5.86}], "agreement": {"margin": 0.03, "all methods": {"on_each_member's_sign": {"agree": 7, "disagree": 0}, "on_each_pair's_order": {"agree": 20, "disagree": 0, "too_close_to_tell": 1}}, "r²SCAN against r²SCAN+rVV10": {"on_each_member's_sign": {"agree": 7, "disagree": 0}, "on_each_pair's_order": {"agree": 21, "disagree": 0}, "mean_difference": 0.00571, "mean_absolute_difference_as_percent_of_the_mean_size": 0.3, "mean_absolute_difference_in_changes_between_members_as_percent_of_their_mean_size": 2.9}, "PBEsol against r²SCAN+rVV10": {"on_each_member's_sign": {"agree": 7, "disagree": 0}, "on_each_pair's_order": {"agree": 21, "disagree": 0}, "mean_difference": -0.671, "mean_absolute_difference_as_percent_of_the_mean_size": 15.0, "mean_absolute_difference_in_changes_between_members_as_percent_of_their_mean_size": 10.7}, "LDA against r²SCAN+rVV10": {"on_each_member's_sign": {"agree": 7, "disagree": 0}, "on_each_pair's_order": {"agree": 21, "disagree": 0}, "mean_difference": -0.593, "mean_absolute_difference_as_percent_of_the_mean_size": 13.3, "mean_absolute_difference_in_changes_between_members_as_percent_of_their_mean_size": 9.0}, "HSE06 against r²SCAN+rVV10": {"on_each_member's_sign": {"agree": 7, "disagree": 0}, "on_each_pair's_order": {"agree": 20, "disagree": 0, "too_close_to_tell": 1}, "mean_difference": 0.771, "mean_absolute_difference_as_percent_of_the_mean_size": 17.2, "mean_absolute_difference_in_changes_between_members_as_percent_of_their_mean_size": 5.3}}}, {"quantity": "the barrier to uniform reversal by the layered hexagonal structure, in meV per formula unit", "methods_and_checks": ["DFT, from structures that the learned potential PET-MAD proposed. Each semilocal functional has its own relaxations, and any other method is a single point on those of r²SCAN+rVV10. A barrier is its top over the starting state, so it leaves out the larger climb from any lower structure on the way. Barriers have no measured values. The nearest checks against measurements follow, for r²SCAN+rVV10. The steepest slope of a uniform reversal's energy against its polarisation, in stress-free cells, against alloy films' coercive fields: 4.0 times as large on 9 values (mark 50%). This missed our marks. In clamped AlScN it's 6 times. Films switch by nuclei and moving walls. That slope's relative changes, against those of coercive fields: the changes are 39% off; 12 of 14 go the right way. This met our marks."], "members": [{"member": "in quasi-random arrangement 1", "r²SCAN+rVV10": 300.6, "r²SCAN": 299.5, "PBEsol": 287.3, "LDA": 297.2, "HSE06": 303.4}, {"member": "in quasi-random arrangement 2", "r²SCAN+rVV10": 323.4, "r²SCAN": 321.0, "PBEsol": 311.1, "LDA": 322.4, "HSE06": 325.6}, {"member": "in quasi-random arrangement 3", "r²SCAN+rVV10": 325.2, "r²SCAN": 325.9, "PBEsol": 309.9, "LDA": 322.4, "HSE06": 327.5}, {"member": "in quasi-random arrangement 4", "r²SCAN+rVV10": 309.3, "r²SCAN": 307.7, "PBEsol": 296.4, "LDA": 304.7, "HSE06": 312.8}, {"member": "filling adjacent basal planes in turn", "r²SCAN+rVV10": 558.5, "r²SCAN": 565.5, "PBEsol": 503.7, "LDA": 509.1, "HSE06": 561.9}, {"member": "confined to every second basal plane", "r²SCAN+rVV10": 352.2, "r²SCAN": 353.0, "PBEsol": 327.0, "LDA": 336.4, "HSE06": 351.3}, {"member": "filling whole columns along c", "note": "Its own record lists a doubt. In PBEsol the band by the layered hexagonal structure settled on another way than in r²SCAN+rVV10, so its top (345.1 meV per formula unit) isn't counted as this route's barrier. In LDA the band by the layered hexagonal structure settled on another way than in r²SCAN+rVV10, so its top (346.4 meV per formula unit) isn't counted as this route's barrier.", "r²SCAN+rVV10": 467.4, "r²SCAN": 470.1, "HSE06": 474.0}], "agreement": {"margin": 2.0, "all methods": {"on_each_member's_sign": {"agree": 7, "disagree": 0}, "on_each_pair's_order": {"agree": 20, "disagree": 0, "too_close_to_tell": 1}}, "r²SCAN against r²SCAN+rVV10": {"on_each_member's_sign": {"agree": 7, "disagree": 0}, "on_each_pair's_order": {"agree": 20, "disagree": 0, "too_close_to_tell": 1}, "mean_difference": 0.871, "mean_absolute_difference_as_percent_of_the_mean_size": 0.6, "mean_absolute_difference_in_changes_between_members_as_percent_of_their_mean_size": 3.5}, "HSE06 against r²SCAN+rVV10": {"on_each_member's_sign": {"agree": 7, "disagree": 0}, "on_each_pair's_order": {"agree": 20, "disagree": 0, "too_close_to_tell": 1}, "mean_difference": 2.84, "mean_absolute_difference_as_percent_of_the_mean_size": 0.8, "mean_absolute_difference_in_changes_between_members_as_percent_of_their_mean_size": 2.3}, "PBEsol against r²SCAN+rVV10": {"on_each_member's_sign": {"agree": 6, "disagree": 0}, "on_each_pair's_order": {"agree": 14, "disagree": 0, "too_close_to_tell": 1}, "mean_difference": -22.3, "mean_absolute_difference_as_percent_of_the_mean_size": 6.2, "mean_absolute_difference_in_changes_between_members_as_percent_of_their_mean_size": 17.7}, "LDA against r²SCAN+rVV10": {"on_each_member's_sign": {"agree": 6, "disagree": 0}, "on_each_pair's_order": {"agree": 14, "disagree": 0, "too_close_to_tell": 1}, "mean_difference": -12.8, "mean_absolute_difference_as_percent_of_the_mean_size": 3.5, "mean_absolute_difference_in_changes_between_members_as_percent_of_their_mean_size": 19.9}}}, {"quantity": "the barrier on the lowest free path found, in meV per formula unit", "methods_and_checks": ["DFT, from structures that the learned potential PET-MAD proposed. Each semilocal functional has its own relaxations, and any other method is a single point on those of r²SCAN+rVV10. A barrier is its top over the starting state, so it leaves out the larger climb from any lower structure on the way. On a free path the rows of atoms needn't reverse in step, so its barrier depends on the cell's size. The main method is r²SCAN+rVV10. The other methods have only the saddle that is highest in the main one. Barriers have no measured values. The nearest checks against measurements follow, for r²SCAN+rVV10. The steepest slope of a uniform reversal's energy against its polarisation, in stress-free cells, against alloy films' coercive fields: 4.0 times as large on 9 values (mark 50%). This missed our marks. In clamped AlScN it's 6 times. Films switch by nuclei and moving walls. That slope's relative changes, against those of coercive fields: the changes are 39% off; 12 of 14 go the right way. This met our marks."], "members": [{"member": "in quasi-random arrangement 1", "r²SCAN+rVV10": 64.2, "r²SCAN": 59.4, "PBEsol": 64.9, "LDA": 69.8, "HSE06": 60.2}, {"member": "in quasi-random arrangement 2", "r²SCAN+rVV10": 77.5, "r²SCAN": 73.0, "PBEsol": 78.1, "LDA": 83.2, "HSE06": 74.8}, {"member": "in quasi-random arrangement 3", "r²SCAN+rVV10": 79.0, "r²SCAN": 75.2, "PBEsol": 79.0, "LDA": 84.5, "HSE06": 76.6}, {"member": "in quasi-random arrangement 4", "r²SCAN+rVV10": 78.9, "r²SCAN": 74.2, "PBEsol": 78.3, "LDA": 82.7, "HSE06": 75.3}, {"member": "filling adjacent basal planes in turn", "r²SCAN+rVV10": 62.0, "r²SCAN": 57.3, "PBEsol": 63.5, "LDA": 67.8, "HSE06": 59.2}, {"member": "confined to every second basal plane", "r²SCAN+rVV10": 69.5, "r²SCAN": 62.1, "PBEsol": 79.6, "LDA": 87.4, "HSE06": 69.0}, {"member": "filling whole columns along c", "r²SCAN+rVV10": 86.9, "r²SCAN": 82.8, "PBEsol": 89.6, "LDA": 94.4, "HSE06": 86.7}], "agreement": {"margin": 2.0, "all methods": {"on_each_member's_sign": {"agree": 7, "disagree": 0}, "on_each_pair's_order": {"agree": 14, "disagree": 3, "too_close_to_tell": 4}}, "r²SCAN against r²SCAN+rVV10": {"on_each_member's_sign": {"agree": 7, "disagree": 0}, "on_each_pair's_order": {"agree": 18, "disagree": 0, "too_close_to_tell": 3}, "mean_difference": -4.86, "mean_absolute_difference_as_percent_of_the_mean_size": 6.6, "mean_absolute_difference_in_changes_between_members_as_percent_of_their_mean_size": 10.9}, "PBEsol against r²SCAN+rVV10": {"on_each_member's_sign": {"agree": 7, "disagree": 0}, "on_each_pair's_order": {"agree": 14, "disagree": 0, "too_close_to_tell": 7}, "mean_difference": 2.14, "mean_absolute_difference_as_percent_of_the_mean_size": 3.1, "mean_absolute_difference_in_changes_between_members_as_percent_of_their_mean_size": 33.8}, "LDA against r²SCAN+rVV10": {"on_each_member's_sign": {"agree": 7, "disagree": 0}, "on_each_pair's_order": {"agree": 14, "disagree": 3, "too_close_to_tell": 4}, "mean_difference": 7.4, "mean_absolute_difference_as_percent_of_the_mean_size": 10.0, "mean_absolute_difference_in_changes_between_members_as_percent_of_their_mean_size": 40.9}, "HSE06 against r²SCAN+rVV10": {"on_each_member's_sign": {"agree": 7, "disagree": 0}, "on_each_pair's_order": {"agree": 17, "disagree": 0, "too_close_to_tell": 4}, "mean_difference": -2.31, "mean_absolute_difference_as_percent_of_the_mean_size": 3.1, "mean_absolute_difference_in_changes_between_members_as_percent_of_their_mean_size": 15.8}}}, {"quantity": "the polarisation that reverses by the layered hexagonal structure, in μC/cm²", "methods_and_checks": ["DFT, from structures that the learned potential PET-MAD proposed. Each semilocal functional has its own relaxations, and any other method is a single point on those of r²SCAN+rVV10. The nearest checks against measurements follow, for r²SCAN+rVV10. The polarisation, against the remanent one of AlScN, AlBN, AlYN, AlGdN, GaScN and ZnMgO films: 7% off on 15 values (mark 10%); the changes are 37% off; 6 of 6 go the right way. This met our marks."], "members": [{"member": "in quasi-random arrangement 1", "r²SCAN+rVV10": 145.0, "r²SCAN": 144.8, "PBEsol": 144.1, "LDA": 146.5}, {"member": "in quasi-random arrangement 2", "r²SCAN+rVV10": 147.7, "r²SCAN": 147.4, "PBEsol": 146.7, "LDA": 149.0}, {"member": "in quasi-random arrangement 3", "r²SCAN+rVV10": 150.3, "r²SCAN": 150.1, "PBEsol": 149.2, "LDA": 151.2}, {"member": "in quasi-random arrangement 4", "r²SCAN+rVV10": 144.7, "r²SCAN": 144.3, "PBEsol": 143.8, "LDA": 147.3}, {"member": "filling adjacent basal planes in turn", "r²SCAN+rVV10": 147.9, "r²SCAN": 147.4, "PBEsol": 146.9, "LDA": 149.5}, {"member": "confined to every second basal plane", "r²SCAN+rVV10": 150.5, "r²SCAN": 150.1, "PBEsol": 149.7, "LDA": 152.1}, {"member": "filling whole columns along c", "r²SCAN+rVV10": 145.6, "r²SCAN": 145.3, "PBEsol": 144.3, "LDA": 146.6}], "agreement": {"margin": 0.3, "all methods": {"on_each_member's_sign": {"agree": 7, "disagree": 0}, "on_each_pair's_order": {"agree": 16, "disagree": 2, "too_close_to_tell": 3}}, "r²SCAN against r²SCAN+rVV10": {"on_each_member's_sign": {"agree": 7, "disagree": 0}, "on_each_pair's_order": {"agree": 18, "disagree": 0, "too_close_to_tell": 3}, "mean_difference": -0.329, "mean_absolute_difference_as_percent_of_the_mean_size": 0.2, "mean_absolute_difference_in_changes_between_members_as_percent_of_their_mean_size": 4.6}, "PBEsol against r²SCAN+rVV10": {"on_each_member's_sign": {"agree": 7, "disagree": 0}, "on_each_pair's_order": {"agree": 17, "disagree": 0, "too_close_to_tell": 4}, "mean_difference": -1.0, "mean_absolute_difference_as_percent_of_the_mean_size": 0.7, "mean_absolute_difference_in_changes_between_members_as_percent_of_their_mean_size": 6.6}, "LDA against r²SCAN+rVV10": {"on_each_member's_sign": {"agree": 7, "disagree": 0}, "on_each_pair's_order": {"agree": 16, "disagree": 1, "too_close_to_tell": 4}, "mean_difference": 1.5, "mean_absolute_difference_as_percent_of_the_mean_size": 1.0, "mean_absolute_difference_in_changes_between_members_as_percent_of_their_mean_size": 21.8}}}]}